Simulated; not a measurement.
{"film": "amorphous Zn₂SiO₄", "guest": "Ca", "charge": "+2", "method": "Plane-wave PAW DFT in our DFT code, at Γ, in fixed periodic cells with one added atom of the guest. Many starts were proposed by a learned potential, and r²SCAN found every structure here, with a cutoff of 330 eV, coarse grids and a held total spin. Energies are single points at those structures, with a free spin and the program's search for lower electronic states, in r²SCAN, r²SCAN+rVV10 and PBEsol at 570 eV, and in HSE06 and DD-PBE0 at 510 eV. (The cutoffs are smooth, and the program's warnings quote their upper ends, 10% higher.) Another method may prefer another site, spin or path than r²SCAN's. DD-PBE0 is PBE0 with 1/ε∞ of exact exchange, here 0.32. A full shell with a wide gap was tested for a magnetic state only in r²SCAN. There is no spin–orbit coupling, and no thermal or zero-point term. A cell's highest filled and lowest empty Kohn–Sham levels are given where they lie at the guest, shifted for its images, which can put them outside the gap.", "cells": "The film is modelled by 5 periodic cells, with no surface, which were chosen from 8 for a low energy and a wide gap. They were quenched from the melt, with springs to keep hot anions from pairing: 5 by the learned potential NEP89, under 1 GPa, at a median of about 8 K/ps. The learned potential PET-MAD-S 1.6 then annealed each briefly and kept whichever of 320 or more local disturbances lowered it, and r²SCAN+rVV10 relaxed it to zero stress. This record uses 2 of them.", "check_against_measurements": "This film and charge haven't been checked. In the method's main check, which it missed, singly charged ions' barriers in SiO₂ and As₂Se₃ were about a quarter too low. Six looser comparisons were from 56% too low to 31% too high, and four disputed or doubtful measurements were missed by factors of 2 to 9.", "known_errors": "Cells' barriers scatter by a median 21% of their mean. A missed chain leaves a barrier too high, and a missed site too low. Searched twice as hard from another seed, 11 barriers under 2.8 eV moved by a mean of 7% (37% at worst). Higher ones are usually too high: 11 moved by a mean of 12% (39% at worst), mostly downwards. The RPA, at r²SCAN's structures, differed from 113 full shells' barriers by a mean of 4%, and VASP's r²SCAN from 14 barriers by 1%. In cells four times as large, 9 barriers at charge +1 moved by a mean of 1.4%, and 3 other saddles weren't found again. Real films have rarer and deeper traps, and other defects, than a few small cells do.", "film_alone": {"atoms_in_a_cell": {"O": 64, "Si": 16, "Zn": 32}, "density_g_per_cm3": 4.56, "r²SCAN_permittivity_at_Γ_as_a_median_of_three_cells": {"static": 9.92, "optical": 3.15}, "gap_at_Γ_eV": {"r²SCAN": 2.85, "r²SCAN+rVV10": 2.79, "PBEsol": 2.27, "HSE06": 4.15, "DD-PBE0": 5.62}}, "definitions": "A cell's barrier is the highest top on the lowest chain of hops found that takes the guest from its lowest site to a site at least 10 Å away, and counts from the lowest site. The search, in r²SCAN, pulled the guest from the low sites in many directions, ran elastic bands between some of them, converged the saddles that mattered, and relaxed to both sides of each. The other methods were run only at the first site and r²SCAN's one or two highest tops, so they can miss their own highest. It's that atom's own barrier, with no field and no other defect. The charge is the whole cell's, and the barrier has no correction for its images. The film's strain energy is that of its atoms as they stand, with the guest taken away, over the untouched film. Its lasting change compares the last site with the first, each emptied and relaxed. Two of the film's atoms count as bonded up to 0.33 Å over their covalent radii's sum, unless both are Si, Ge, B or P and they share two or more N, O or C neighbours. A bond is listed as broken or made only if their distance also changes by over 0.5 Å, and a metal's contacts with metals, Si or Ge aren't listed.", "this_charge's_mean_energy_over_the_stablest_at_mid-gap_eV": {"r²SCAN": 0.0, "HSE06": 0.0}, "mean_barrier_eV": {"r²SCAN": 3.02, "r²SCAN+rVV10": 3.02, "PBEsol": 2.76, "HSE06": 3.06, "DD-PBE0": 3.1}, "methods_spread_percent_of_r²SCAN's": 11, "methods_agree_on_the_cells'_order": false, "rates": {"about": "log₁₀ of the rate a second of such a move, from each method's mean barrier, with an assumed prefactor of 10¹³ a second, no field, and the film and the charge unchanged. An error of 0.2 eV is 1.5 powers of ten at 400 °C.", "100 °C": {"r²SCAN": -27.8, "r²SCAN+rVV10": -27.8, "PBEsol": -24.3, "HSE06": -28.3, "DD-PBE0": -28.9, "r²SCAN's_slowest_and_fastest_cells": [-28.2, -27.2]}, "400 °C": {"r²SCAN": -9.6, "r²SCAN+rVV10": -9.6, "PBEsol": -7.7, "HSE06": -9.9, "DD-PBE0": -10.2, "r²SCAN's_slowest_and_fastest_cells": [-9.9, -9.3]}}, "by_cell": {"cell 1": {"search": "14 paths that a learned potential proposed, 1523 pulls (7 of them drawing together atoms of the film that had lost a bond) and 35 bands met 309 sites and 107 converged saddles, in 45,611 force calls, of which the last 7,447 gained little or nothing. It had gone on from a lower site that was found after it first ended.", "barrier_eV": {"r²SCAN": 3.05, "r²SCAN+rVV10": 3.06, "PBEsol": 2.72, "HSE06": 3.07, "DD-PBE0": 3.09}, "r²SCAN": {"lowest_site": {"film's_bonds_changed": {"broken": {"Zn–O": 9}, "made": {"Zn–O": 8}}, "neighbours_Å": "O 2.29, O 2.36, O 2.38, O 2.44, O 2.58, O 2.59, O 2.95", "guest's_Bader_charge_e": 1.66, "cell's_moment_μB": 0, "film's_strain_energy_eV": 1.93, "atoms_within_3.6_Å_of_the_guest_xyz": "O 1.29 1.40 -1.26; O -1.15 0.04 -2.06; O -0.16 -1.37 1.94; O -2.19 0.19 1.05; O 0.57 -2.48 -0.41; O 2.36 -0.93 0.52; O -0.69 1.77 2.26; Si 2.15 -2.05 -0.65; Si -2.07 1.77 1.39; O -1.83 2.62 0.02; Zn 1.90 -1.29 2.40; Si -1.92 -1.35 -2.43; Zn -1.13 -0.09 3.19; O 2.30 -1.40 -2.10; Zn -2.08 1.99 -2.01; Zn 2.56 0.49 -2.48"}, "highest_top": {"distance_from_the_lowest_site_Å": 1.6, "film's_bonds_changed_since_then": {"broken": {"Zn–O": 12}, "made": {"Zn–O": 11}}, "neighbours_Å": "O 2.10, O 2.12, O 2.21, O 2.58, O 2.67, O 2.94", "guest's_Bader_charge_e": 1.6, "cell's_moment_μB": 0, "film's_strain_energy_eV": 3.38, "atoms_within_3.6_Å_of_the_guest_xyz": "O -0.42 -1.85 -0.91; O 1.96 0.11 -0.79; O -1.52 1.42 0.75; O 0.45 2.22 -1.23; O -1.80 -1.09 1.64; Si -1.78 0.50 2.07; Si 1.99 1.66 -1.20; Zn -0.63 -2.74 0.82; O -0.36 0.54 2.87; Zn -0.59 3.14 0.29; Si -1.51 -2.72 -1.70"}, "hops": [{"top_eV": 2.18, "neighbours_at_the_top_Å": "O 2.21, O 2.46, O 2.47, O 2.51, O 2.61, O 2.66, O 2.77, O 2.99, Zn 3.17", "next_site_eV": 1.38, "neighbours_there_Å": "O 2.21, O 2.29, O 2.40, O 2.52, O 2.55, O 2.68", "guest_moves_Å": 1.9, "film's_largest_move_Å": 2.9, "lesser_sites_passed": 1}, {"top_eV": 3.05, "neighbours_at_the_top_Å": "O 2.10, O 2.12, O 2.21, O 2.58, O 2.67, O 2.94", "next_site_eV": 1.19, "neighbours_there_Å": "O 2.20, O 2.27, O 2.31, O 2.40, O 2.44, O 2.77", "guest_moves_Å": 3.8, "film's_largest_move_Å": 2.6, "lesser_sites_passed": 2}, {"top_eV": 2.9, "neighbours_at_the_top_Å": "O 2.24, O 2.33, O 2.39, O 2.42, O 2.48, O 2.60, Zn 2.81", "next_site_eV": 2.15, "neighbours_there_Å": "O 2.21, O 2.26, O 2.27, O 2.27, O 2.53, O 2.56", "guest_moves_Å": 2.0, "film's_largest_move_Å": 3.3, "lesser_sites_passed": 9}, {"top_eV": 2.75, "neighbours_at_the_top_Å": "O 2.17, O 2.17, O 2.36, O 2.47, Si 2.62, O 2.63, O 2.93", "next_site_eV": 1.78, "neighbours_there_Å": "O 2.31, O 2.31, O 2.33, O 2.40, O 2.43, O 2.61, O 2.88", "guest_moves_Å": 3.6, "film's_largest_move_Å": 1.5, "lesser_sites_passed": 3}, {"top_eV": 2.37, "neighbours_at_the_top_Å": "O 2.29, O 2.32, O 2.44, O 2.47, O 2.48, O 2.52, O 2.58", "next_site_eV": 1.59, "neighbours_there_Å": "O 2.19, O 2.21, O 2.23, O 2.30, O 2.37", "guest_moves_Å": 2.7, "film's_largest_move_Å": 2.6, "lesser_sites_passed": 5}, {"top_eV": 2.63, "neighbours_at_the_top_Å": "O 2.19, O 2.23, O 2.41, O 2.48, O 2.56, O 2.58, O 2.86", "next_site_eV": 2.17, "neighbours_there_Å": "O 2.28, O 2.33, O 2.37, O 2.46, O 2.48, O 2.50, O 2.59", "guest_moves_Å": 2.7, "film's_largest_move_Å": 2.3, "lesser_sites_passed": 2}], "film's_bonds_changed_at_the_end": {"broken": {"Zn–O": 16}, "made": {"Zn–O": 16}}, "lasting_change_in_the_film_eV": -0.14}}, "cell 2": {"search": "10 paths that a learned potential proposed, 549 pulls and 14 bands met 253 sites and 61 converged saddles, in 24,663 force calls, of which the last 1,625 gained little or nothing. It had gone on from a lower site that was found after it first ended.", "barrier_eV": {"r²SCAN": 2.98, "r²SCAN+rVV10": 2.97, "PBEsol": 2.81, "HSE06": 3.05, "DD-PBE0": 3.12}, "r²SCAN": {"lowest_site": {"film's_bonds_changed": {"broken": {"Zn–O": 42}, "made": {"Zn–O": 37}}, "neighbours_Å": "O 2.16, O 2.25, O 2.32, O 2.40, O 2.41, O 2.48", "guest's_Bader_charge_e": 1.62, "cell's_moment_μB": 0, "film's_strain_energy_eV": 2.04, "atoms_within_3.6_Å_of_the_guest_xyz": "O -1.93 0.96 -0.08; O 2.23 0.29 -0.03; O 0.24 2.05 1.07; O 0.15 0.26 -2.38; O -0.67 -2.29 -0.28; O 0.42 -0.35 2.42; Zn 1.57 1.37 2.32; Zn -1.59 -2.47 1.38; Si 3.15 -1.03 -0.20; Zn 1.42 -2.07 2.22; Si -3.33 0.29 0.31; Zn 1.62 -1.05 -2.76; O 2.53 -2.25 0.65; Si 0.34 1.80 -2.95; Zn 2.86 1.81 -1.00; O -3.21 -1.18 1.07; Si -0.51 -3.13 -1.69; Zn -2.33 2.39 -1.33"}, "highest_top": {"distance_from_the_lowest_site_Å": 1.7, "film's_bonds_changed_since_then": {"broken": {"Zn–O": 3}, "made": {"Zn–O": 1}}, "neighbours_Å": "O 2.20, O 2.23, O 2.24, O 2.42, O 2.77, O 2.95", "guest's_Bader_charge_e": 1.62, "cell's_moment_μB": 0, "film's_strain_energy_eV": 3.98, "atoms_within_3.6_Å_of_the_guest_xyz": "O -0.83 1.74 1.07; O 0.58 -1.99 0.84; O 1.26 0.89 -1.62; O -0.41 -1.79 -1.57; O -2.68 0.68 -0.20; Si 0.66 -2.65 -0.67; Si -2.25 1.04 1.36; O -2.06 -0.45 2.06; Zn -0.13 -1.99 2.60; Zn 2.78 -0.46 -1.77; Zn -2.24 1.64 -1.84; O 2.13 -2.28 -1.28; O 3.21 0.82 0.97; Zn -1.05 3.29 -0.05; Si 1.46 2.50 -2.04; O -1.41 0.66 -3.18; Zn 0.47 0.52 -3.51"}, "hops": [{"top_eV": 2.98, "neighbours_at_the_top_Å": "O 2.20, O 2.23, O 2.24, O 2.42, O 2.77, O 2.95", "next_site_eV": 0.17, "neighbours_there_Å": "O 2.28, O 2.31, O 2.34, O 2.35, O 2.58, O 2.60, O 2.69", "guest_moves_Å": 3.1, "film's_largest_move_Å": 3.6, "lesser_sites_passed": 1}, {"top_eV": 2.32, "top_is": "the highest point of a pull or a band, as no saddle converged", "neighbours_at_the_top_Å": "O 2.13, O 2.15, O 2.48, O 2.55, O 2.66, Zn 2.69, O 2.92", "next_site_eV": 0.12, "neighbours_there_Å": "O 2.20, O 2.33, O 2.34, O 2.44, O 2.45, O 2.68, O 2.87", "guest_moves_Å": 0.3, "film's_largest_move_Å": 2.4, "lesser_sites_passed": 1}, {"top_eV": 2.81, "neighbours_at_the_top_Å": "O 2.06, O 2.27, O 2.44, Zn 2.60, O 2.62, O 2.73", "next_site_eV": 1.0, "neighbours_there_Å": "O 2.21, O 2.23, O 2.35, O 2.41, O 2.41, O 2.89", "guest_moves_Å": 4.0, "film's_largest_move_Å": 0.7}, {"top_eV": 2.5, "neighbours_at_the_top_Å": "O 2.27, O 2.27, O 2.51, O 2.54, O 2.58, O 2.72, O 2.79, O 2.89", "next_site_eV": 2.0, "neighbours_there_Å": "O 2.32, O 2.32, O 2.34, O 2.36, O 2.37, O 2.41", "guest_moves_Å": 3.0, "film's_largest_move_Å": 2.6, "lesser_sites_passed": 2}, {"top_eV": 2.54, "neighbours_at_the_top_Å": "O 2.21, O 2.22, O 2.28, O 2.46, O 2.70, O 2.96", "next_site_eV": 2.25, "neighbours_there_Å": "O 2.24, O 2.25, O 2.25, O 2.29, O 2.33, O 2.90", "guest_moves_Å": 1.7, "film's_largest_move_Å": 0.8}, {"top_eV": 2.75, "neighbours_at_the_top_Å": "O 2.25, O 2.37, O 2.38, O 2.49, O 2.57, O 2.59, Zn 2.80, O 2.98", "next_site_eV": 2.48, "neighbours_there_Å": "O 2.29, O 2.36, O 2.43, O 2.50, O 2.50, O 2.60, O 2.65, O 2.91", "guest_moves_Å": 2.8, "film's_largest_move_Å": 2.3, "lesser_sites_passed": 1}], "film's_bonds_changed_at_the_end": {"broken": {"Zn–O": 18}, "made": {"Zn–O": 17, "Si–O": 1}}, "lasting_change_in_the_film_eV": 0.79}}}, "doubts": ["Some of these results are doubtful; see the notes after them."], "notes_on_the_results": {"doubts": ["In cell 2 the guest leaves the film damaged, so a lower way probably exists, which may be a collective one.", "The search in cell 2 was still finding lower chains or sites near its end."]}, "run_times": ["further relaxations at one charge, in r²SCAN at the searches' cutoff, in our DFT code, 2 runs (113 atoms): 2,115 to 2,299 s each on 8 vCPUs (Intel Xeon).", "a stretch of the search for hops, in r²SCAN at the searches' cutoff, in our DFT code, 6 runs (113 atoms): 2 to 7,945 s each on 16 vCPUs (AMD EPYC, AMD EPYC 9755, Intel Xeon, Intel Xeon Platinum 8488C).", "searches for saddles and their ends with a learned potential, and not DFT, 8 runs (113 atoms): 284 to 716 s each on one shared H100.", "saddles from proposed paths, in r²SCAN at the searches' cutoff, in our DFT code, 2 runs (113 atoms): 3,304 to 10,279 s each on 8 vCPUs (Intel Xeon).", "a stretch of the search for hops, in r²SCAN at the searches' cutoff, in our DFT code, 5 runs (113 atoms): 318 to 2,185 s each on one H100.", "relaxations of the film with the guest taken out, in r²SCAN at the searches' cutoff, in our DFT code, 4 runs (112 atoms): 160 to 336 s each on 4 vCPUs (AMD EPYC, AMD EPYC 9755).", "single points in r²SCAN, with the search for lower states, in our DFT code, 10 runs (112 to 113 atoms): 95 to 404 s each on 8 vCPUs (AMD EPYC 9755).", "saddles from proposed paths, in r²SCAN at the searches' cutoff, in our DFT code, 2 runs (113 atoms): 84 to 88 s each on one H100.", "bands that could complete a lower chain, in r²SCAN at the searches' cutoff, in our DFT code (113 atoms): 45 s on one H100.", "single points in r²SCAN, then r²SCAN+rVV10, then PBEsol, with the search for lower states, in our DFT code, 6 runs (113 atoms): 95 to 133 s each on 8 vCPUs (AMD EPYC 9755).", "single points in HSE06, then DD-PBE0, with the search for lower states, in our DFT code, 6 runs (113 atoms): 15 to 28 s each on one H100."]}